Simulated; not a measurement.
{"series": "Mo on Ti in cubic SrTiO₃", "what_changes": "the dopant's concentration, and with it the shape of its ordered array", "about": "These values are gathered from the members' own records, and the series may have further members that aren't given here. A pair of members is compared in the methods that have both. The methods disagree on it if two put it in opposite orders, each by more than any stated margin, and it's otherwise too close to tell if one is within that margin. Signs are counted likewise. A percentage is null where the mean size is within the margin. Agreement between methods doesn't show that they're right.", "quantities": [{"quantity": "the gap between the cell's own filled and empty bands, at the undoped lattice, in eV", "methods_and_checks": ["Plane-wave PAW calculations in VASP 6.6.1 (our patched build) of ordered supercells with the undoped lattice, on r²SCAN's structures (with rVV10 in a layered host), with no spin–orbit coupling. Our own script unfolds their bands onto the host's. It's over the k-points that were run, and counts the dopant's own bands. It's negative where they overlap, and isn't given where the carriers are clearly free or a band is partly filled."], "members": [{"member": "3.7% of the Ti sites (6.2×10²⁰ cm⁻³)", "note": "It lowers its site's symmetry to the point group 4/mmm. Another site or form lies close, and the other methods might prefer it. In r²SCAN, TASK and LAK it has a moment. In r²SCAN its carriers are neither clearly free nor clearly bound. In r²SCAN, TASK and LAK a band edge isn't well defined.", "TASK": 0.04, "LAK": 0.181}, {"member": "6.25% of the Ti sites (1.0×10²¹ cm⁻³)", "note": "Another site or form lies close, and the other methods might prefer it. In r²SCAN, TASK and LAK it has a moment. In r²SCAN, TASK and LAK its carriers are neither clearly free nor clearly bound. In r²SCAN, TASK and LAK a band edge isn't well defined."}, {"member": "12.5% of the Ti sites (2.1×10²¹ cm⁻³)", "note": "In HSE06, r²SCAN, TASK and LAK it has a moment. In HSE06, r²SCAN, TASK and LAK its carriers are neither clearly free nor clearly bound. In HSE06, r²SCAN, TASK and LAK a band edge isn't well defined.", "HSE06": -0.222}]}, {"quantity": "the lattice's mean linear strain over the dopants' density, in Å³", "methods_and_checks": ["r²SCAN in VASP 6.6.1 (our patched build): the stress of an ordered supercell, relaxed at the undoped lattice, over the host's stiffness. Against measured lattices, for 17 dopants in Si, Ge, diamond, GaAs, GaSb and two oxides, the median error in the strain over the dopants' density was 0.25 Å³, or 9%, with every sign right, which passed our check. In those oxides, Nb's in SrTiO₃ was 1% too large, and Sn's in In₂O₃ 37% too small. It has no layered host. "], "members": [{"member": "3.7% of the Ti sites (6.2×10²⁰ cm⁻³)", "note": "It lowers its site's symmetry to the point group 4/mmm. Another site or form lies close, and the other methods might prefer it. In r²SCAN, TASK and LAK it has a moment. In r²SCAN its carriers are neither clearly free nor clearly bound. In r²SCAN, TASK and LAK a band edge isn't well defined.", "r²SCAN": 1.35}, {"member": "6.25% of the Ti sites (1.0×10²¹ cm⁻³)", "note": "Another site or form lies close, and the other methods might prefer it. In r²SCAN, TASK and LAK it has a moment. In r²SCAN, TASK and LAK its carriers are neither clearly free nor clearly bound. In r²SCAN, TASK and LAK a band edge isn't well defined.", "r²SCAN": 1.26}, {"member": "12.5% of the Ti sites (2.1×10²¹ cm⁻³)", "note": "In HSE06, r²SCAN, TASK and LAK it has a moment. In HSE06, r²SCAN, TASK and LAK its carriers are neither clearly free nor clearly bound. In HSE06, r²SCAN, TASK and LAK a band edge isn't well defined.", "r²SCAN": 1.33}]}]}